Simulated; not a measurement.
{"formula": "Sr2Bi2O5", "space_group": "P2_1/c", "property": "infrared spectrum", "method": {"name": "r²SCAN, from the harmonic vibrations at Γ and the Born charges", "program": "dft", "known_error": "In our tests of r²SCAN on 200 measured infrared and Raman lines of 41 crystals, half of the frequencies were within 1.6% and nine in ten within 7%, soft ones worst, but no intensity was compared with a measurement."}, "notes": ["By symmetry, the optical modes are 12Ag + 12Bg, seen in Raman spectra alone; and 14Au + 13Bu, seen in infrared spectra alone.", "Only a few kinds of bond are examined in naming a mode's motion, so it may also stretch others.", "The lines are at their harmonic, transverse frequencies. Stability away from Γ wasn't calculated. Intensities are areas, averaged over directions and for a mole of the formula as it's written. A relative one has the largest as 100, and is null where symmetry forbids the line. Brackets give the direction of the field that is absorbed. Only the main shares of the kinetic energy are given.", "The values leave out spin–orbit coupling.", "The remaining notes are on the crystal's structure and ground state.", "With spin–orbit coupling a gap in r²SCAN is usually too narrow, so it needn't be nearer the real one than the gap without."], "caution": "The crystal's structure or ground state is in some doubt; see the notes after the results.", "values": {"infrared_active_lines": 27, "strongest_line_cm-1": 194, "its_intensity_km_per_mol": 1218, "total_intensity_km_per_mol": 7265, "highest_polar_longitudinal_frequency_cm-1": 640, "lines": [{"frequency_cm-1": 53, "symmetry": "Au (∥ b)", "relative_intensity": 0, "raman_active": false, "kinetic_energy": "Bi 63%, Sr 29%"}, {"frequency_cm-1": 60, "symmetry": "Bg", "relative_intensity": null, "raman_active": true, "kinetic_energy": "Bi 51%, Sr 43%"}, {"frequency_cm-1": 75, "symmetry": "Ag", "relative_intensity": null, "raman_active": true, "kinetic_energy": "Bi 62%, Sr 35%"}, {"frequency_cm-1": 77, "symmetry": "Bu (⊥ b)", "relative_intensity": 11, "raman_active": false, "kinetic_energy": "Bi 68%, Sr 20%"}, {"frequency_cm-1": 78, "symmetry": "Au (∥ b)", "relative_intensity": 4, "raman_active": false, "kinetic_energy": "Bi 59%, Sr 29%"}, {"frequency_cm-1": 84, "symmetry": "Ag", "relative_intensity": null, "raman_active": true, "kinetic_energy": "Bi 64%, Sr 31%"}, {"frequency_cm-1": 86, "symmetry": "Bg", "relative_intensity": null, "raman_active": true, "kinetic_energy": "Bi 82%"}, {"frequency_cm-1": 91, "symmetry": "Bu (⊥ b)", "relative_intensity": 19, "raman_active": false, "kinetic_energy": "Sr 57%, Bi 25%, O 18%"}, {"frequency_cm-1": 92, "symmetry": "Ag", "relative_intensity": null, "raman_active": true, "kinetic_energy": "Bi 72%, Sr 21%"}, {"frequency_cm-1": 97, "symmetry": "Au (∥ b)", "relative_intensity": 12, "raman_active": false, "kinetic_energy": "Sr 48%, O 26%, Bi 26%"}, {"frequency_cm-1": 112, "symmetry": "Bu (⊥ b)", "relative_intensity": 14, "raman_active": false, "kinetic_energy": "Sr 48%, O 32%, Bi 20%"}, {"frequency_cm-1": 115, "symmetry": "Au (∥ b)", "relative_intensity": 3, "raman_active": false, "kinetic_energy": "Sr 58%, Bi 37%"}, {"frequency_cm-1": 122, "symmetry": "Bg", "relative_intensity": null, "raman_active": true, "kinetic_energy": "Bi 58%, Sr 35%"}, {"frequency_cm-1": 124, "symmetry": "Ag", "relative_intensity": null, "raman_active": true, "kinetic_energy": "Sr 47%, Bi 35%, O 18%"}, {"frequency_cm-1": 130, "symmetry": "Ag", "relative_intensity": null, "raman_active": true, "kinetic_energy": "Sr 60%, Bi 23%, O 17%"}, {"frequency_cm-1": 138, "symmetry": "Au (∥ b)", "relative_intensity": 6, "raman_active": false, "kinetic_energy": "Sr 64%, Bi 19%, O 17%"}, {"frequency_cm-1": 145, "symmetry": "Bg", "relative_intensity": null, "raman_active": true, "kinetic_energy": "Sr 57%, Bi 34%"}, {"frequency_cm-1": 150, "symmetry": "Ag", "relative_intensity": null, "raman_active": true, "kinetic_energy": "Sr 71%, Bi 28%"}, {"frequency_cm-1": 157, "symmetry": "Au (∥ b)", "relative_intensity": 26, "raman_active": false, "kinetic_energy": "O 90%"}, {"frequency_cm-1": 161, "symmetry": "Bg", "relative_intensity": null, "raman_active": true, "kinetic_energy": "Sr 46%, Bi 42%"}, {"frequency_cm-1": 164, "symmetry": "Bu (⊥ b)", "relative_intensity": 1, "raman_active": false, "kinetic_energy": "O 56%, Sr 33%"}, {"frequency_cm-1": 176, "symmetry": "Bg", "relative_intensity": null, "raman_active": true, "kinetic_energy": "Sr 75%"}, {"frequency_cm-1": 177, "symmetry": "Bu (⊥ b)", "relative_intensity": 8, "raman_active": false, "kinetic_energy": "O 42%, Sr 41%, Bi 17%"}, {"frequency_cm-1": 182, "symmetry": "Bu (⊥ b)", "relative_intensity": 74, "raman_active": false, "kinetic_energy": "O 95%"}, {"frequency_cm-1": 182, "symmetry": "Au (∥ b)", "relative_intensity": 8, "raman_active": false, "kinetic_energy": "O 85%"}, {"frequency_cm-1": 194, "symmetry": "Bu (⊥ b)", "relative_intensity": 100, "raman_active": false, "kinetic_energy": "O 78%"}, {"frequency_cm-1": 200, "symmetry": "Au (∥ b)", "relative_intensity": 16, "raman_active": false, "kinetic_energy": "O 69%, Sr 24%"}, {"frequency_cm-1": 215, "symmetry": "Ag", "relative_intensity": null, "raman_active": true, "kinetic_energy": "O 74%, Sr 24%"}, {"frequency_cm-1": 219, "symmetry": "Bg", "relative_intensity": null, "raman_active": true, "kinetic_energy": "O 72%, Sr 27%"}, {"frequency_cm-1": 240, "symmetry": "Bu (⊥ b)", "relative_intensity": 5, "raman_active": false, "kinetic_energy": "O 68%, Sr 30%"}, {"frequency_cm-1": 250, "symmetry": "Ag", "relative_intensity": null, "raman_active": true, "kinetic_energy": "O 93%"}, {"frequency_cm-1": 271, "symmetry": "Au (∥ b)", "relative_intensity": 0, "raman_active": false, "kinetic_energy": "O 97%"}, {"frequency_cm-1": 287, "symmetry": "Ag", "relative_intensity": null, "raman_active": true, "kinetic_energy": "O 95%"}, {"frequency_cm-1": 299, "symmetry": "Bg", "relative_intensity": null, "raman_active": true, "kinetic_energy": "O 96%"}, {"frequency_cm-1": 303, "symmetry": "Bu (⊥ b)", "relative_intensity": 38, "raman_active": false, "kinetic_energy": "O 91%"}, {"frequency_cm-1": 310, "symmetry": "Bg", "relative_intensity": null, "raman_active": true, "kinetic_energy": "O 97%"}, {"frequency_cm-1": 313, "symmetry": "Au (∥ b)", "relative_intensity": 10, "raman_active": false, "kinetic_energy": "O 91%"}, {"frequency_cm-1": 343, "symmetry": "Bu (⊥ b)", "relative_intensity": 17, "raman_active": false, "kinetic_energy": "O 96%"}, {"frequency_cm-1": 347, "symmetry": "Ag", "relative_intensity": null, "raman_active": true, "kinetic_energy": "O 97%"}, {"frequency_cm-1": 357, "symmetry": "Au (∥ b)", "relative_intensity": 15, "raman_active": false, "kinetic_energy": "O 98%"}, {"frequency_cm-1": 372, "symmetry": "Bg", "relative_intensity": null, "raman_active": true, "kinetic_energy": "O 94%"}, {"frequency_cm-1": 424, "symmetry": "Au (∥ b)", "relative_intensity": 14, "raman_active": false, "kinetic_energy": "O 99%", "motion": "stretches Bi–O"}, {"frequency_cm-1": 460, "symmetry": "Bu (⊥ b)", "relative_intensity": 43, "raman_active": false, "kinetic_energy": "O 95%", "motion": "stretches Bi–O"}, {"frequency_cm-1": 482, "symmetry": "Ag", "relative_intensity": null, "raman_active": true, "kinetic_energy": "O 94%", "motion": "stretches Bi–O"}, {"frequency_cm-1": 491, "symmetry": "Bu (⊥ b)", "relative_intensity": 54, "raman_active": false, "kinetic_energy": "O 97%", "motion": "stretches Bi–O"}, {"frequency_cm-1": 502, "symmetry": "Bg", "relative_intensity": null, "raman_active": true, "kinetic_energy": "O 94%", "motion": "stretches Bi–O"}, {"frequency_cm-1": 511, "symmetry": "Au (∥ b)", "relative_intensity": 43, "raman_active": false, "kinetic_energy": "O 95%", "motion": "stretches Bi–O"}, {"frequency_cm-1": 586, "symmetry": "Au (∥ b)", "relative_intensity": 33, "raman_active": false, "kinetic_energy": "O 96%", "motion": "stretches Bi–O"}, {"frequency_cm-1": 590, "symmetry": "Bg", "relative_intensity": null, "raman_active": true, "kinetic_energy": "O 96%", "motion": "stretches Bi–O"}, {"frequency_cm-1": 595, "symmetry": "Bu (⊥ b)", "relative_intensity": 23, "raman_active": false, "kinetic_energy": "O 96%", "motion": "stretches Bi–O"}, {"frequency_cm-1": 607, "symmetry": "Ag", "relative_intensity": null, "raman_active": true, "kinetic_energy": "O 95%", "motion": "stretches Bi–O"}]}, "structure": {"cell": {"a": 7.175, "b": 7.034, "c": 6.306, "beta": 103.94}, "sites": [["Sr", "4e", 0.3773, 0.0754, 0.2117], ["Bi", "4e", 0.1217, 0.6197, 0.2318], ["O", "2a", 0, 0, 0], ["O", "4e", 0.3064, 0.7007, 0.9542], ["O", "4e", 0.3214, 0.097, 0.7995]], "relaxed_in": "r²SCAN", "starting_structure": "a guess, made by putting other elements into another crystal's structure, and relaxing or resizing it with learned potentials"}, "ground_state": {"method": "r²SCAN", "program": "dft", "energy_above_hull_meV_per_atom": 16, "magnetic_order": "none"}, "notes_on_the_results": {"notes": ["The Born charges, as means over directions and each element's atoms, are 2.61 for Sr, 3.55 for Bi and −2.47 for O. A line's dipole needn't follow from the mean Born charges, since their principal values run from 2.41 to 5.03 for Bi and from −4.87 to −1.38 for O.", "The remaining notes are on the crystal's structure and ground state.", "The crystal lies 16 meV per atom above another structure of this formula, one from the Materials Project in space group Pnma.", "Without spin–orbit coupling, a wide gap in r²SCAN of an oxide of Bi is typically within about 10% of the measured edge of absorption."]}, "run_times": {"this_property": ["r²SCAN DFPT Γ-point phonons, permittivity and Born charges with their ground state (18 atoms, 60 k-points, further k-points of its own for the field's response): 86 s on 16 vCPUs (Intel Xeon)."]}}